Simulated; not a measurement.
{"formula": "BeS", "space_group": "P4_2/mnm", "property": "surface energy and band edges", "of": {"face": "(1 0 0)", "termination": "Be, with S at 0.13 Å beneath it as cut"}, "method": {"name": "r²SCAN on a slab, with HSE06 for the band edges that are marked so", "program": "dft", "known_error": "In our tests on ten faces, ionisation energies were on average 0.4 eV off in HSE06 and 0.8 in r²SCAN, and up to 1.1 and 1.7 too low (MgO), and seven faces' affinities 0.3 and 0.4 eV off on average, and up to 0.9 and 1.2; the surface energy is untested."}, "notes": ["The cut breaks 9.8 Be–S (2.13 Å) bonds per nm², for the two new faces together.", "The slab is bare and stoichiometric. A learned potential (PET-OMat) chose its cut and starting positions, from which r²SCAN relaxed it, with its middle held. A reconstruction may have been missed.", "The remaining notes are on the crystal's structure and ground state.", "The gap in r²SCAN is typically 20 to 30% too narrow, by our tests."], "structure": {"cell": {"a": 5.907, "c": 3.46}, "sites": [["Be", "4f", 0.1689, 0.1689, 0], ["S", "4g", 0.1913, 0.8087, 0]], "relaxed_in": "r²SCAN", "starting_structure": "a calculated one from the Alexandria database", "slab": {"atoms": 32, "thickness_A": 23.6, "surface_cell": {"a": 3.46, "b": 5.91, "gamma": 90.0}}}, "values": {"surface_energy_J_per_m2": 0.43, "ionisation_energy_eV": 6.75, "electron_affinity_eV": 3.01, "ionisation_energy_hse06_eV": 7.13, "electron_affinity_hse06_eV": 2.84, "gap_at_face_eV": 3.73, "tensile_surface_stress_averaged_over_directions_N_per_m": 0.5, "outer_atoms_move_out_from_slab_middle_A": {"Be": -0.51}}, "ground_state": {"method": "r²SCAN", "program": "dft", "energy_above_hull_meV_per_atom": 59, "magnetic_order": "none"}, "notes_on_the_results": {"notes": ["The remaining notes are on the crystal's structure and ground state.", "The crystal lies 59 meV per atom above another structure of this formula, a measured one (COD 9008836) in space group F-43m."]}, "run_times": {"this_property": ["The learned potential PET-OMat, first guess at the structure, which DFT may not use (8 atoms): 13 s on 4 vCPUs (Intel Xeon).", "The learned potential PET-OMat, screening and relaxations of candidate slabs, 3 runs (at most 128 atoms): from 23 s (1 face) to 4.1 min (13 faces) on 16 vCPUs (AMD EPYC), summing to 5.4 min.", "r²SCAN relaxation in a fixed cell, 5 runs (cell with vacuum): from 7 s (24 atoms, 15 k-points, 3 steps) to 23 s (40 atoms, 10 k-points, 4 steps) on 16 vCPUs (Intel Xeon), summing to 63 s.", "r²SCAN relaxation in a fixed cell (24 atoms, 9 k-points, cell with vacuum, 3 steps): 17 s on 4 vCPUs (Intel Xeon).", "r²SCAN single point, 10 runs: from 4 s (8 atoms, 108 k-points) to 23 s (40 atoms, 16 k-points, cell with vacuum) on 4 vCPUs (Intel Xeon), summing to 2.1 min.", "r²SCAN single point, 2 runs (cell with vacuum): 12 s (32 atoms, 24 k-points) and 13 s (40 atoms, 18 k-points) on 16 vCPUs (Intel Xeon).", "r²SCAN single point with band energies, 3 runs (cell with vacuum): from 19 s (32 atoms, 24 k-points, bands at 37 k-points) to 32 s (40 atoms, 18 k-points, bands at 28 k-points) on 16 vCPUs (Intel Xeon), summing to 70 s.", "r²SCAN single point with band energies (8 atoms, 54 k-points, bands at 1 k-point): 4 s on 4 vCPUs (Intel Xeon).", "HSE06 single point with band energies (8 atoms, 54 k-points, bands at 4 k-points): 7 s on 16 vCPUs (AMD EPYC).", "HSE06 single point, 3 runs (24 atoms, cell with vacuum): from 22 s (9 k-points) to 35 s (12 k-points) on 16 vCPUs (Intel Xeon), summing to 82 s.", "Together these used 2.7 vCPU-hours.", "These runs were for 3 cuts of its faces together."]}}